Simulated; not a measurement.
{"series": "Ions by the loss of H from SnH2(OH)ₙ, in the gas", "what_changes": "the number of OH ligands, n", "about": "These values are gathered from the members' own records, and the series may have further members that aren't given here. A pair of members is compared in the methods that have both. The methods disagree on it if two put it in opposite orders, each by more than any stated margin, and it's otherwise too close to tell if one is within that margin. Signs are counted likewise. A percentage is null where the mean size is within the margin. Agreement between methods doesn't show that they're right.", "quantities": [{"quantity": "the threshold at 0 K of dissociative attachment, with the electron on what is lost, in eV", "methods_and_checks": ["A threshold is the least energy that an electron has to bring for the parts at rest, with no barrier or resonance calculated, and a negative one means that the step gives out energy. Single points in PySCF, in a triple-zeta basis with diffuse functions (quadruple zeta for CCSD(T)), on ωB97X-D3(BJ) structures, with a shared spin–orbit shift and, unless the value is vertical, zero-point energy. A member may never have been made. Each ion has the lowest form that any start reached. Other isomers weren't searched for, and may lie lower. Thresholds of attachment aren't checked against measurements."], "members": [{"member": "e⁻ + SnH2 → SnH + H⁻", "ωB97M-V": 1.82, "PBE0-D3(BJ)": 1.91, "r²SCAN-D4": 1.84, "B2GP-PLYP-D3(BJ)": 1.99, "CCSD(T)": 1.86}, {"member": "e⁻ + SnH2(OH) → SnH(OH) + H⁻", "ωB97M-V": 0.74, "PBE0-D3(BJ)": 0.92, "r²SCAN-D4": 0.93, "B2GP-PLYP-D3(BJ)": 0.88, "CCSD(T)": 0.75}, {"member": "e⁻ + SnH2(OH)2 → SnH(OH)2 + H⁻", "ωB97M-V": 2.32, "PBE0-D3(BJ)": 2.36, "r²SCAN-D4": 2.23, "B2GP-PLYP-D3(BJ)": 2.49, "CCSD(T)": 2.41}], "agreement": {"margin": 0.05, "all methods": {"on_each_member's_sign": {"agree": 3, "disagree": 0}, "on_each_pair's_order": {"agree": 3, "disagree": 0}}, "PBE0-D3(BJ) against ωB97M-V": {"on_each_member's_sign": {"agree": 3, "disagree": 0}, "on_each_pair's_order": {"agree": 3, "disagree": 0}, "mean_difference": 0.103, "mean_absolute_difference_as_percent_of_the_mean_size": 6.4, "mean_absolute_difference_in_changes_between_members_as_percent_of_their_mean_size": 8.9}, "r²SCAN-D4 against ωB97M-V": {"on_each_member's_sign": {"agree": 3, "disagree": 0}, "on_each_pair's_order": {"agree": 3, "disagree": 0}, "mean_difference": 0.04, "mean_absolute_difference_as_percent_of_the_mean_size": 6.1, "mean_absolute_difference_in_changes_between_members_as_percent_of_their_mean_size": 17.7}, "B2GP-PLYP-D3(BJ) against ωB97M-V": {"on_each_member's_sign": {"agree": 3, "disagree": 0}, "on_each_pair's_order": {"agree": 3, "disagree": 0}, "mean_difference": 0.16, "mean_absolute_difference_as_percent_of_the_mean_size": 9.8, "mean_absolute_difference_in_changes_between_members_as_percent_of_their_mean_size": 1.9}, "CCSD(T) against ωB97M-V": {"on_each_member's_sign": {"agree": 3, "disagree": 0}, "on_each_pair's_order": {"agree": 3, "disagree": 0}, "mean_difference": 0.0467, "mean_absolute_difference_as_percent_of_the_mean_size": 2.9, "mean_absolute_difference_in_changes_between_members_as_percent_of_their_mean_size": 5.1}}}, {"quantity": "the threshold at 0 K of dissociative ionisation, in eV", "methods_and_checks": ["A threshold is the least energy that an electron has to bring for the parts at rest, with no barrier or resonance calculated, and a negative one means that the step gives out energy. Single points in PySCF, in a triple-zeta basis with diffuse functions (quadruple zeta for CCSD(T)), on ωB97X-D3(BJ) structures, with a shared spin–orbit shift and, unless the value is vertical, zero-point energy. A member may never have been made. Each ion has the lowest form that any start reached. Other isomers weren't searched for, and may lie lower. The check that follows covers only the members that are marked as within it. On 16 measured thresholds of dissociative ionisation (of halomethanes, three hydrides and three carbonyls), ωB97M-V is off by a mean of 0.25 eV (2.1%), which passes the limit of 3% that was set beforehand, as do its trends."], "members": [{"member": "e⁻ + SnH2 → SnH⁺ + H + 2 e⁻", "ωB97M-V": 9.85, "PBE0-D3(BJ)": 9.85, "r²SCAN-D4": 9.99, "B2GP-PLYP-D3(BJ)": 9.76, "CCSD(T)": 9.89}, {"member": "e⁻ + SnH2(OH)2 → SnH(OH)2⁺ + H + 2 e⁻", "ωB97M-V": 10.73, "PBE0-D3(BJ)": 10.61, "r²SCAN-D4": 10.66, "B2GP-PLYP-D3(BJ)": 10.64, "CCSD(T)": 10.76}], "agreement": {"margin": 0.05, "all methods": {"on_each_member's_sign": {"agree": 2, "disagree": 0}, "on_each_pair's_order": {"agree": 1, "disagree": 0}}, "PBE0-D3(BJ) against ωB97M-V": {"on_each_member's_sign": {"agree": 2, "disagree": 0}, "on_each_pair's_order": {"agree": 1, "disagree": 0}, "mean_difference": -0.06, "mean_absolute_difference_as_percent_of_the_mean_size": 0.6, "mean_absolute_difference_in_changes_between_members_as_percent_of_their_mean_size": 13.6}, "r²SCAN-D4 against ωB97M-V": {"on_each_member's_sign": {"agree": 2, "disagree": 0}, "on_each_pair's_order": {"agree": 1, "disagree": 0}, "mean_difference": 0.035, "mean_absolute_difference_as_percent_of_the_mean_size": 1.0, "mean_absolute_difference_in_changes_between_members_as_percent_of_their_mean_size": 23.9}, "B2GP-PLYP-D3(BJ) against ωB97M-V": {"on_each_member's_sign": {"agree": 2, "disagree": 0}, "on_each_pair's_order": {"agree": 1, "disagree": 0}, "mean_difference": -0.09, "mean_absolute_difference_as_percent_of_the_mean_size": 0.9, "mean_absolute_difference_in_changes_between_members_as_percent_of_their_mean_size": 0.0}, "CCSD(T) against ωB97M-V": {"on_each_member's_sign": {"agree": 2, "disagree": 0}, "on_each_pair's_order": {"agree": 1, "disagree": 0}, "mean_difference": 0.035, "mean_absolute_difference_as_percent_of_the_mean_size": 0.3, "mean_absolute_difference_in_changes_between_members_as_percent_of_their_mean_size": 1.1}}}, {"quantity": "the threshold at 0 K of dissociative attachment, with the electron on what remains, in eV", "methods_and_checks": ["A threshold is the least energy that an electron has to bring for the parts at rest, with no barrier or resonance calculated, and a negative one means that the step gives out energy. Single points in PySCF, in a triple-zeta basis with diffuse functions (quadruple zeta for CCSD(T)), on ωB97X-D3(BJ) structures, with a shared spin–orbit shift and, unless the value is vertical, zero-point energy. A member may never have been made. Each ion has the lowest form that any start reached. Other isomers weren't searched for, and may lie lower. Thresholds of attachment aren't checked against measurements."], "members": [{"member": "e⁻ + SnH2 → SnH⁻ + H", "ωB97M-V": 1.5, "PBE0-D3(BJ)": 1.28, "r²SCAN-D4": 1.2, "B2GP-PLYP-D3(BJ)": 1.41, "CCSD(T)": 1.41}, {"member": "e⁻ + SnH2(OH)2 → SnH(OH)2⁻ + H", "ωB97M-V": 0.69, "PBE0-D3(BJ)": 0.67, "r²SCAN-D4": 0.66, "B2GP-PLYP-D3(BJ)": 0.63, "CCSD(T)": 0.7}], "agreement": {"margin": 0.05, "all methods": {"on_each_member's_sign": {"agree": 2, "disagree": 0}, "on_each_pair's_order": {"agree": 1, "disagree": 0}}, "PBE0-D3(BJ) against ωB97M-V": {"on_each_member's_sign": {"agree": 2, "disagree": 0}, "on_each_pair's_order": {"agree": 1, "disagree": 0}, "mean_difference": -0.12, "mean_absolute_difference_as_percent_of_the_mean_size": 11.0, "mean_absolute_difference_in_changes_between_members_as_percent_of_their_mean_size": 24.7}, "r²SCAN-D4 against ωB97M-V": {"on_each_member's_sign": {"agree": 2, "disagree": 0}, "on_each_pair's_order": {"agree": 1, "disagree": 0}, "mean_difference": -0.165, "mean_absolute_difference_as_percent_of_the_mean_size": 15.1, "mean_absolute_difference_in_changes_between_members_as_percent_of_their_mean_size": 33.3}, "B2GP-PLYP-D3(BJ) against ωB97M-V": {"on_each_member's_sign": {"agree": 2, "disagree": 0}, "on_each_pair's_order": {"agree": 1, "disagree": 0}, "mean_difference": -0.075, "mean_absolute_difference_as_percent_of_the_mean_size": 6.8, "mean_absolute_difference_in_changes_between_members_as_percent_of_their_mean_size": 3.7}, "CCSD(T) against ωB97M-V": {"on_each_member's_sign": {"agree": 2, "disagree": 0}, "on_each_pair's_order": {"agree": 1, "disagree": 0}, "mean_difference": -0.04, "mean_absolute_difference_as_percent_of_the_mean_size": 4.6, "mean_absolute_difference_in_changes_between_members_as_percent_of_their_mean_size": 12.3}}}]}